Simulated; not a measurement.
{"formula": "Sr3Ta6Si4O26", "space_group": "P-62m", "property": "point defect", "of": {"defect": "Li on Sr's site"}, "method": {"name": "HSE06 supercell at one k-point, with the atoms held where r²SCAN left them after a search in PBEsol, and corrected for its size", "program": "VASP 6.6.1, with our DFT code for the band gap and the permittivities, and pydefect 0.10.1 for the correction"}, "notes": ["Charges from +1 to −1 were calculated, in a supercell of 117 atoms whose images lie 11.7 Å apart. There, at one mean-value k-point, away from Γ, VASP relaxed eight defect structures with PBEsol, and then, with r²SCAN, the best at each charge that the defect held. A relaxation stops, often at its first step in the second functional, once it is predicted to gain under 4 meV more in the first or 8 meV in the second, and that gain is counted. One that runs out of steps may have up to 50 meV left. The size correction (after Kumagai and Oba) uses a static permittivity of 30 to 71 by axis.", "Only the nearest neighbours are listed, so longer bonds may be left out.", "In such a compound of Ta, HSE06's gap may be too wide as well as too narrow, and the levels' depths err with it.", "The remaining notes are on the crystal's structure and ground state.", "In a wide-gap oxide of Ti, V, Nb, Ta, Mo or W, the gap in r²SCAN is typically 0 to 15% below the measured edge of absorption, by our tests."], "caution": "Some of these results are doubtful; see the notes after them.", "values": {"host_band_gap_eV": 4.71, "stable_charges": null, "transition_levels": [{"charges": "0/-1", "above_valence_band_eV": null, "below_conduction_band_eV": null}]}, "structure": {"cell": {"a": 8.932, "c": 7.633}, "sites": [["Sr", "3f", 0.3993, 0, 0], ["Ta", "6i", 0.7616, 0, 0.255], ["Si", "4h", "1/3", "2/3", 0.2891], ["O", "2d", "1/3", "2/3", 0.5], ["O", "3f", 0.7848, 0, 0], ["O", "3g", 0.713, 0, 0.5], ["O", "6i", 0.187, 0, 0.2713], ["O", "12l", 0.1774, 0.6868, 0.2061]], "relaxed_in": "r²SCAN", "starting_structure": "a measured one from the Crystallography Open Database"}, "ground_state": {"method": "r²SCAN", "program": "our DFT code", "energy_above_hull_meV_per_atom": 5, "magnetic_order": "none"}, "notes_on_the_results": {"notes": ["VASP then ran HSE06 on two of the defect's structures and on the perfect cell, with the atoms held. Those are the states that were stable in r²SCAN or might become so, and the hybrid hasn't tested any other charge. The valence-band top is the perfect cell's highest level, moved by r²SCAN's step from its k-point to the true top, and the gap of 4.7 eV is HSE06's by our DFT code. These values leave out spin–orbit coupling, which narrows the ground state's gap by 0.04 eV.", "The study in r²SCAN has these doubts. A hole traps itself beside it by 1.09 eV, and in the perfect crystal by 1.05 eV, so the defect hardly binds it, and the energy and levels at a charge of 0 aren't counted. The hybrid ran only on its structures, so a level beside a charge of 0 isn't settled here either.", "As the Fermi level rises through the gap, the defect's charge seems to go from 0 to −1. (0/−1) isn't settled, and came out 0.85 eV above the valence-band top and 3.86 eV below the conduction-band bottom. No positive state was found to be stable in the gap (but no starting structure put a second hole into the first one's distortion).", "Counting from the valence-band top, the study from r²SCAN's energies, in the same gap, has (0/−1) at 1.10 eV. That study's energy at a charge of 0 isn't plain r²SCAN's, whose self-interaction tends to spread a carrier. The trapped hole's energy is taken from its orbital, as calculated in the same structure without that carrier. Not all of that study's levels are settled.", "At a charge of −1, it has 5 O at 2.12 to 2.15 Å, where Sr had 12 O at 2.74 to 3.09 Å (of which 8 O are now 3.49 to 4.34 Å away), and lies 1.3 Å off the site. At a charge of 0, with one unpaired electron and 77% of the atoms' spin on one O, it has 5 O at 2.14 to 2.16 Å, where Sr had 12 O at 2.74 to 3.09 Å (of which 8 O are now 3.49 to 4.43 Å away), and lies 1.2 Å off the site.", "With self-interaction taken out, the study in r²SCAN traps a hole 1.10 eV from the valence-band top, at a charge of 0. Methods can differ by half an eV or more on such a carrier, even on one structure."], "on_the_method": {"known_error": "Only two deep acceptors' levels were checked, which were 0.06 and 0.13 eV deeper than measured."}}, "run_times": {"this_property": ["Our DFT code, HSE06 single point (39 atoms, 3×3×3 k-mesh): 2.5 min on 16 vCPUs (AMD EPYC).", "Our DFT code, r²SCAN single point with band energies (39 atoms, 4×4×4 k-mesh, bands at 4 k-points): 16 s on 16 vCPUs (AMD EPYC).", "Our DFT code, r²SCAN DFPT Γ-point phonons, permittivity and Born charges with their ground state (39 atoms, 3×3×3 k-mesh, further k-points of its own for the field's response): 2.7 min on 16 vCPUs (AMD EPYC).", "pydefect, finite-size charge corrections, 17 runs: 2 to 4 s each on 4 vCPUs (AMD EPYC), summing to 54 s.", "Its runs, timed or not, include those on the perfect crystal, and the semilocal search for the defect's structures."]}}